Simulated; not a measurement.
{"formula": "BiI3", "space_group": "R-3", "property": "the gap in a hybrid that is tuned to an exact condition in this crystal", "method": {"name": "an optimally tuned hybrid, starting from the crystal as relaxed in r²SCAN+rVV10", "program": "Our DFT code; Quantum ESPRESSO 7.5 and the patched development version 8.0dev_s227 for the tuning; Wannier90 4.0.3", "run_in": "an optimally tuned hybrid with spin–orbit coupling", "in_general": "It is a PBE-based variant of Wing et al.'s hybrid (arXiv:2012.03278). Exact exchange has a share 1/ε∞ at long range. At short range it is tuned until removing an electron from a valence Wannier function costs its level's depth. Elements beyond Ni bring spin–orbit coupling. On 16 simple solids' measured cells, ours missed measured gaps by 0.13 eV on average, 0.4 at worst, allowing for omitted zero-point motion. Quantum ESPRESSO gives the energies, Wannier90 the function, pydefect the images' term and our DFT code the bands. Our own scripts find the share and the function's level and spread, and take spin–orbit coupling and off-mesh edges from a simpler hybrid.", "caveats": ["With r²SCAN's permittivity in place of a hybrid's, this version's gaps lay 0.1 eV under the published method's on average in 16 solids, and 0.3 eV under at most."]}, "notes": ["The crystal as relaxed in r²SCAN+rVV10 was calculated, with no atom moved, in a hybrid based on PBE whose share of exact exchange changes smoothly with the distance between electrons, from one value to another, and is half-way at 1.3 Å. That distance, set by a range parameter of 0.2 per bohr, is held fixed. Quantum ESPRESSO and Wannier90 tuned the share, and our DFT code gave the bands.", "The share at short range was tuned on a Wannier function of the topmost isolated valence bands (9 per formula unit), the one whose mean level was highest in a first trial. Its centre is at I, and its spread is 2.30 Å².", "None of the solids behind this hybrid's stated error has an element beyond Ba, so its error here may be larger."], "values": {"band_gap_by_the_optimally_tuned_hybrid_in_eV": 2.25, "excess_of_the_least_direct_gap_over_the_band_gap_by_the_optimally_tuned_hybrid_in_eV": 0.1, "tuned_share_of_exact_exchange_at_short_range_in_%": 35.7, "spread_of_the_Wannier_function_that_it's_tuned_on_in_Å²": 2.3}, "structure": {"cell": {"a": 7.55, "c": 20.871}, "sites": [["Bi", "6c", 0, 0, 0.1666], ["I", "18f", 0.0033, 0.3353, 0.9198]], "relaxed_in": "r²SCAN+rVV10", "starting_structure": "a measured one from the Crystallography Open Database"}, "notes_on_the_results": {"notes": ["At long range the share is 16.5%, the inverse of the electronic permittivity, which by perturbation theory in r²SCAN is 6.07, the mean of the principal values 5.19, 6.51 and 6.51.", "In exact theory, taking an electron out of the highest filled level costs just that level's depth. A solid's bands are too spread out to show whether a hybrid obeys this, so it is asked of the function. In a cell of 32 atoms, with 0.31 eV added for the hole's periodic images, taking the electron out cost 0.17 eV more than the depth at a share of 27%, and 0.01 eV more than the depth at a share of 35%. A straight line through those gives the tuned share, 35.7%. An error of a tenth in the images' term would move that by 1.6 points.", "Band gap in the tuned hybrid, with spin–orbit coupling: 2.25 eV, indirect, from a point near k = (0.09, 0.11, 0.76) to a point near k = (0, 0, 0.5). At their nearest, the two edges' k-points lie 0.18 Å⁻¹ apart. The least direct gap is 2.34 eV, at a point near k = (0, 0, 1). Without the coupling the band gap is 3.59 eV. Here k is in the reciprocal axes of the conventional cell."]}, "run_times": {"this_calculation": ["Our DFT code, r²SCAN DFPT permittivity and Born charges with their ground state (8 atoms, 4×4×4 k-mesh, 4×4×4 k-mesh for the density and further k-points of its own for the field's response): 15 s on 16 vCPUs (AMD EPYC).", "pydefect, image-charge correction: 2 s on 4 vCPUs (Intel Xeon).", "Our DFT code, PBE-based global hybrid single point with band energies (8 atoms, 3×3×3 k-mesh, bands at 6 k-points): 46 s on 16 vCPUs (AMD EPYC).", "Our DFT code, range-separated hybrid single point (8 atoms, 3×3×3 k-mesh): 37 s on 16 vCPUs (Intel Xeon).", "Our DFT code, r²SCAN+SOC single point with band energies (8 atoms, 25 k-points, with a search for the band edges over many further k-points): 19 s on 16 vCPUs (AMD EPYC).", "Our DFT code, PBE-based global hybrid+SOC single point with band energies (8 atoms, 3×3×3 k-mesh, bands at 4 k-points): 6.0 min on 32 vCPUs (Intel Xeon)."]}}